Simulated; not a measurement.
{"formula": "V12Co3Ni", "space_group": "Pmmm", "property": "Bader charges", "method": {"name": "r²SCAN, with Bader's analysis of the density", "program": "our DFT code", "known_error": "In our tests on over 100 crystals, our DFT code's and VASP's mean charges of an element differed by 0.01 e in the median, and by about 0.3 e at most, in perchlorates, where our DFT code's match a calculation with all the electrons."}, "notes": ["A Bader charge is not an oxidation state: in a salt it's usually smaller, and in an alloy it also counts how the atoms share the space.", "Our own script averages the atoms' charges, and gives any maximum of the density on a bond between two like atoms of a non-metal or metalloid to those atoms.", "Electrons between the atoms, as in an electride, count as an atom's unless the density has a maximum there.", "The remaining notes are on the crystal's structure and ground state.", "r²SCAN puts the magnetic metals Cr, Fe and Co too low in energy beside many of their compounds, so one that has been made can seem unstable, most of all where that element is among its competing phases."], "structure": {"cell": {"a": 4.62, "b": 4.621, "c": 9.238}, "sites": [["V", "2m", 0, 0.2502, 0], ["V", "2n", 0, 0.2487, 0.5], ["V", "2s", 0.5, 0, 0.1248], ["V", "2s", 0.5, 0, 0.3744], ["V", "4x", 0.2496, 0.5, 0.2484], ["Co", "1f", 0.5, 0.5, 0], ["Co", "2q", 0, 0, 0.2505], ["Ni", "1h", 0.5, 0.5, 0.5]], "relaxed_in": "r²SCAN", "starting_structure": "a guess, made by putting other elements into another crystal's structure, and relaxing or resizing it with learned potentials"}, "values": {"mean_charges_e": {"V": 0.53, "Co": -1.62, "Ni": -1.53}, "mean_basin_volumes_Å3": {"V": 11.1, "Co": 16.1, "Ni": 15.8}}, "ground_state": {"method": "r²SCAN", "program": "our DFT code", "energy_above_hull_meV_per_atom": 2, "magnetic_order": "none"}, "run_times": {"this_property": ["Our DFT code, r²SCAN single point with Bader charges (16 atoms, 448 k-points): 34 s on 16 vCPUs (Intel Xeon)."]}}